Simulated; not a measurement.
{"formula": "CuAgIn4", "space_group": "I4/mcm", "property": "orbital make-up of the electronic states", "method": {"name": "r²SCAN, with Löwdin's projections of the states", "program": "our DFT code", "known_error": "In our tests on 61 crystals, our DFT code and VASP agreed within 0.05 eV on a centre and 1 point on a share nine times in ten, but another choice of orbitals often changes a share by 10 to 60% of itself, and typically moves a centre by 0.1 eV, or by 0.3 for an early metal's d and 0.7 for a metal's p."}, "notes": ["Our DFT code projects the states on free atoms' orbitals, made orthogonal by Löwdin's method, and our own script averages over energy, so counts and shares are approximate.", "A shell's centre is the mean energy of the middle 80% of its filled states, over all its element's atoms, and its marks are the means around their 10% and 90% points. Its count includes its share of the bonds, so a formally empty shell has one too.", "Energies are from the Fermi level, and states are counted down to −12 eV, or −17 for In 5s and In 5p. A shell may have gaps between its marks, so its centre is a mean and needn't be a level. Weight in a distant band can pull a mark far out, and the centre too.", "Densities of states are of both spins, and are converged to about 5%, except beside narrow peaks and in dips. Those at the Fermi level are averaged over about 0.1 eV, so beside a steep edge they take in its tail.", "The rest of the states lies in shells that aren't named, such as most elements' outer s, or in no orbital, as between the atoms. Most metals' empty p shells aren't projected on, so their neighbours' counts and shares take in part of that weight.", "These states are calculated without spin–orbit coupling, which would split In 5p."], "values": {"filled_shells": {"Cu 3d": {"electrons_per_atom": 9.7, "centre_eV": -3.35, "lower_mark_eV": -4.1, "upper_mark_eV": -2.6}, "Ag 4d": {"electrons_per_atom": 9.7, "centre_eV": -5.4, "lower_mark_eV": -6.1, "upper_mark_eV": -4.2}, "In 5s": {"electrons_per_atom": 1.2, "centre_eV": -5.19, "lower_mark_eV": -8.8, "upper_mark_eV": -1.2}, "In 5p": {"electrons_per_atom": 2.0, "centre_eV": -3.5, "lower_mark_eV": -7.7, "upper_mark_eV": -0.5}}, "states_at_the_fermi_level_per_eV_per_atom": 0.33, "mean_states_per_eV_per_atom_in_ranges_from_the_fermi_level": {"−1.5 to 0 eV": 0.38, "−0.3 to 0 eV": 0.36, "0 to 0.3 eV": 0.31, "0 to 1.5 eV": 0.31}, "shares_at_the_fermi_level_percent": {"In 5p": 65, "In 5s": 19, "Cu 3d": 4, "Ag 4d": 3, "the rest": 10}, "states_at_the_fermi_level_per_eV_per_atom_of_its_element": {"Cu 3d": 0.077, "Ag 4d": 0.05, "In 5s": 0.093, "In 5p": 0.32}}, "structure": {"cell": {"a": 6.734, "c": 11.208}, "sites": [["Cu", "4a", 0, 0, 0.25], ["Ag", "4c", 0, 0, 0], ["In", "16l", 0.1593, 0.6593, 0.1367]], "relaxed_in": "r²SCAN", "starting_structure": "a calculated one from the Alexandria database"}, "ground_state": {"method": "r²SCAN", "program": "our DFT code", "energy_above_hull_meV_per_atom": 40, "magnetic_order": "none"}, "notes_on_the_results": {"notes": ["Within 1.5 eV of the Fermi level the density of states, per eV and atom and averaged over about 0.1 eV, is highest (0.47) at −1.00 eV. Within 1.5 eV of the Fermi level it is lowest (0.26) at +0.85 eV."]}, "run_times": {"this_property": ["Our DFT code, r²SCAN single point with density of states (12 atoms, 7×7×7 k-mesh, 12×12×12 k-mesh for the density of states): 32 s on 16 vCPUs (AMD EPYC)."]}}